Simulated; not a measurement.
{"formula": "Ni7Sb3", "space_group": "C2/m", "property": "plasma frequency and Fermi velocity", "method": {"name": "r²SCAN", "program": "The DFT code and BoltzTraP2 26.3.1", "known_error": "In our tests on 28 metals, its plasma frequencies missed the measured ones by 13% in the median and were mostly too high, most of all in the magnets Fe and FeSn, at 1.7 and 2.6 times the measured."}, "notes": ["BoltzTraP2 interpolated the bands from 3302 irreducible k-points. The sums over the Fermi surface are at 300 K, without spin–orbit coupling. The plasma frequency is Drude's, unscreened. All electrons are taken to have one mean free path λ, which isn't calculated. Correlations that make electrons heavier are left out."], "values": {"plasma_frequency_eV": 3.21, "rms_fermi_velocity_1e5_m_per_s": 2.92, "resistivity_times_mean_free_path_1e-16_ohm_m2": 15.1, "lowest_plasma_frequency_eV": 2.64, "highest_plasma_frequency_eV": 3.49, "resistivity_times_mean_free_path_along_best_axis_1e-16_ohm_m2": 12.5, "resistivity_times_mean_free_path_along_worst_axis_1e-16_ohm_m2": 21.1}, "structure": {"cell": {"a": 14.138, "b": 3.782, "c": 5.244, "beta": 106.98}, "sites": [["Ni", "2a", 0, 0, 0], ["Ni", "4i", 0.1897, 0, 0.6603], ["Ni", "4i", 0.4023, 0, 0.6795], ["Ni", "4i", 0.4057, 0, 0.1732], ["Sb", "2c", 0, 0, 0.5], ["Sb", "4i", 0.1919, 0, 0.163]], "relaxed_in": "r²SCAN", "starting_structure": "a calculated one from the Alexandria database"}, "ground_state": {"method": "r²SCAN", "program": "dft", "energy_above_hull_meV_per_atom": 120, "magnetic_order": "none"}, "notes_on_the_results": {"notes": ["The plasma frequency is 3.49 eV along b, 3.43 at 22° from c and 2.64 at 17° from [101], with a root mean square of 3.21. On their own k-mesh, these sums have 0.62 states per eV and atom at the Fermi level.", "The resistivity times λ is 12.5 × 10⁻¹⁶ Ω m² at 19° from c, 14.1 along b and 21.1 at 19° from the normal to the bc plane, with a harmonic mean of 15.1."]}, "run_times": {"this_property": ["r²SCAN single point with band energies, 11 runs (10 atoms, 405 k-points): from 17 s (bands at 607 k-points) to 30 s (bands at 826 k-points) on 16 vCPUs (Intel Xeon), summing to 4.3 min.", "BoltzTraP2, band interpolation and Boltzmann transport, 3 runs (10 atoms): from 3 s (6 bands, 164 irreducible k-points) to 8 s (7 bands, 1,214 irreducible k-points) on 4 vCPUs (AMD EPYC), summing to 17 s.", "BoltzTraP2, band interpolation and Boltzmann transport (10 atoms, 7 bands, 3,302 irreducible k-points): 27 s on 32 vCPUs (Intel Xeon).", "Together these used 85 vCPU-minutes."]}}